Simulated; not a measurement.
{"formula": "La8Sn5Te", "space_group": "I-4", "property": "electric field gradients and quadrupole couplings", "method": {"name": "r²SCAN", "program": "dft", "known_error": "In our tests on 74 crystals, none a known magnet or with a U, 83 quadrupole couplings lay typically 10% from the measured ones, but small ones can be far off, and in four salts with nearly degenerate d orbitals Fe's Mössbauer splittings were mostly 1.6 to 3 times too large."}, "notes": ["The gradients are for atoms at rest. Vzz is the tensor's principal value of largest size. A coupling is the size of eQVzz/h, for the isotope's tabulated quadrupole moment Q (Stone, IAEA, INDC(NDS)-0833, 2021). A site's number counts its element's sites in the structure's order.", "Spin–orbit coupling is left out, which can move the gradients at and beside Sn and Te. In our tests it moved some heavy elements' by next to nothing, and Bi's in Bi₂Se₃ by over half.", "The gradients are those of the magnetic state, whose order, uneven filling of the orbitals or slight distortion can give a site a gradient or an asymmetry that the structure's symmetry forbids. Where it makes a site's atoms differ, the largest is given. An NQR line leaves out the hyperfine field of that order, which would split it."], "caution": "Some of these results are doubtful; see the notes after them.", "values": {"sites": {"La1": {"Vzz_1e21_V_per_m2": 6.25, "asymmetry": 0.75, "Vzz_axis": "at 23° to its shortest bond (to Sn)", "isotope": "139La", "quadrupole_coupling_size_MHz": 31.1, "highest_NQR_line_MHz": 6.26}, "La2": {"Vzz_1e21_V_per_m2": -6.82, "asymmetry": 0.56, "Vzz_axis": "at 43° to its shortest bond (to Sn)", "isotope": "139La", "quadrupole_coupling_size_MHz": 34.0, "highest_NQR_line_MHz": 7.04}, "Sn1": {"Vzz_1e21_V_per_m2": 6.01, "asymmetry": 0.0}, "Sn2": {"Vzz_1e21_V_per_m2": 4.59, "asymmetry": 0.46}, "Te": {"Vzz_1e21_V_per_m2": 7.65, "asymmetry": 0.0}}}, "structure": {"cell": {"a": 9.813, "c": 9.817}, "sites": [["La", "8g", 0.0709, 0.3178, 0.9407], ["La", "8g", 0.0724, 0.1773, 0.3048], ["Sn", "2a", 0, 0, 0], ["Sn", "8g", 0.1264, 0.2491, 0.6233], ["Te", "2c", 0, 0.5, 0.25]], "relaxed_in": "r²SCAN", "starting_structure": "a calculated one from the Alexandria database"}, "ground_state": {"method": "r²SCAN", "program": "dft", "energy_above_hull_meV_per_atom": 16, "magnetic_order": "ferromagnetic", "kind_of_order_is_decided_in_this_method": false}, "notes_on_the_results": {"notes": ["At Sn1, Sn2 and Te, a coarser mesh of k-points may change the gradient by up to a quarter, or by 0.04 × 10²¹ V/m² where it is small.", "The remaining notes are on the crystal's structure and ground state.", "The magnetic order is undecided, since the lowest states are too close to rank with confidence. DFT often gives a metal weak moments that the real one lacks, so this one's may not be real."]}, "run_times": {"this_property": ["r²SCAN single point with electric field gradients, 2 runs (14 atoms, spin-polarised): 82 s (192 k-points) and 2.5 min (500 k-points) on 16 vCPUs (AMD EPYC)."]}}